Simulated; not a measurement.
{"formula": "CaMgAuIn", "space_group": "Cmc2_1", "property": "Mössbauer parameters", "of": {"nucleus": "197Au"}, "method": {"name": "r²SCAN", "program": "dft", "known_error": "Those of linear gold(I) were 11 to 38% too small, and those of square-planar gold(III) up to 1.9 mm/s off, most of all where the measured one is near zero."}, "notes": ["Spin–orbit coupling is left out, which can move the gradients at and beside Au and In. In our tests it moved some heavy elements' by next to nothing, and Bi's in Bi₂Se₃ by over half.", "The line was fitted to shifts from −1.47 to +2.45 mm/s, so one outside that range may be further off."], "values": {"sites": {"Au": {"isomer_shift_mm_per_s": null, "quadrupole_splitting_mm_per_s": 2.26, "Vzz_1e21_V_per_m2": 21.3, "asymmetry": 0.02, "Vzz_axis": "at 45° to its shortest bond (to Mg)"}}}, "structure": {"cell": {"a": 4.483, "b": 10.452, "c": 7.999}, "sites": [["Ca", "4a", 0, 0.0626, 0], ["Mg", "4a", 0, 0.3451, 0.196], ["Au", "4a", 0, 0.2248, 0.5052], ["In", "4a", 0, 0.3629, 0.8067]], "relaxed_in": "r²SCAN", "starting_structure": "a calculated one from the Open Quantum Materials Database"}, "ground_state": {"method": "r²SCAN", "program": "dft", "energy_above_hull_meV_per_atom": 4, "magnetic_order": "none"}, "notes_on_the_results": {"notes": ["The parameters are for atoms at rest. Velocities are for the γ ray of 77.3 keV. The splitting has the sign of eQVzz, for the ground level's tabulated quadrupole moment Q of +547 mb (Stone, IAEA, INDC(NDS)-0833, 2021).", "At Au the isomer shift comes out as +4.95 mm/s.", "By Löwdin's projections in the DFT code, Au's d orbitals hold 9.69 electrons, and dxy + dx²−y² − (dxz + dyz)/2 − dz² is −0.02, with z along the axis of Vzz. These counts move charge from anions to cations, so they compare only between sites with like neighbours, and to about 0.03 electron. A positive imbalance makes Vzz more positive, but uneven p orbitals, which aren't counted, often outweigh it.", "The isomer shift is against a source in Pt, from the density at the nucleus by a straight line that is fitted to the measured shifts of 12 sites. It misses those by nearly a fifth of their range, so the shift isn't given as a value."]}, "run_times": {"this_property": ["r²SCAN single point with electric field gradients (8 atoms, 2,240 k-points): 4.1 min on 4 vCPUs (Intel Xeon).", "r²SCAN single point with electric field gradients on a coarser k-mesh as a check (8 atoms, 1,024 k-points): 2.1 min on 4 vCPUs (Intel Xeon).", "r²SCAN single point (8 atoms, 480 k-points): 38 s on 4 vCPUs (AMD EPYC).", "Together these used 27 vCPU-minutes."]}}